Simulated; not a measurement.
{"material": "amorphous Al₆₅Si₃₅ oxynitride with 37% N", "nominal_atomic_percent": {"Al": 26.93, "N": 21.67, "O": 36.9, "Si": 14.5}, "how_its_cells_were_made": "The learned potential PET-MAD-S 1.6 cooled 6 melts of about 99 atoms (starting temperature 3700 to 4300 K) at 82 to 94 K/ps, with its pressure corrected to DFT's, to 45% of their starting temperature, and then to 300 K in a few ps. VASP, in r²SCAN+rVV10 without spin, then relaxed each glass's atoms and volume at 0 K. Springs kept the hot anions from pairing. So fast a quench leaves more disorder than a real glass has, and the composition may really crystallise or unmix.", "cell": "Number 1 of 6. One cell's values scatter about the glass's.", "atoms_in_the_cell": {"Al": 27, "N": 21, "O": 37, "Si": 14}, "structure": {"method": "A learned potential's quench, last relaxed in r²SCAN+rVV10 by our DFT code.", "cubic_cell_side_angstrom": 10.293, "positions_angstrom": {"Al": [[5.26, 4.22, 7.76], [2.12, 5.29, 10.29], [5.29, 1.88, 5.32], [7.99, 2.75, 6.99], [8.41, 2.1, 0.01], [9.3, 7.65, 5.7], [9.12, 0.31, 4.9], [2.77, 7.82, 1.96], [3.29, 3.2, 2.22], [8.12, 8.11, 9.3], [8.13, 5.11, 8.59], [7.06, 5.29, 5.5], [5.8, 1.19, 8.32], [5.18, 8.65, 9.92], [6.47, 9.41, 5.71], [7.05, 1.4, 3.35], [0.91, 2.38, 1.17], [0.61, 4.0, 7.63], [3.81, 9.86, 7.56], [1.45, 9.12, 6.36], [3.11, 2.27, 7.02], [8.98, 3.44, 4.08], [1.97, 1.26, 4.42], [5.2, 8.83, 2.6], [4.2, 7.92, 5.12], [10.17, 7.76, 0.94], [2.86, 5.51, 7.13]], "N": [[0.05, 4.63, 3.91], [0.42, 7.69, 6.85], [6.7, 5.43, 7.34], [1.43, 5.5, 8.56], [8.5, 8.51, 0.68], [6.62, 0.02, 2.16], [7.87, 4.32, 2.8], [5.62, 5.26, 4.32], [9.6, 6.12, 1.78], [4.27, 1.72, 1.47], [0.74, 9.99, 4.79], [2.94, 4.32, 3.74], [9.17, 3.85, 7.87], [1.96, 1.69, 2.6], [3.52, 1.49, 5.42], [7.55, 4.85, 0.04], [1.1, 8.58, 2.05], [6.83, 2.39, 0.94], [3.77, 7.26, 3.41], [7.59, 1.64, 8.62], [1.8, 1.03, 0.14]], "O": [[10.28, 7.48, 4.14], [2.76, 6.57, 0.81], [8.45, 9.3, 8.09], [1.47, 4.73, 6.17], [9.08, 9.57, 3.13], [3.68, 3.91, 7.11], [5.45, 7.95, 1.15], [3.52, 6.26, 5.65], [5.26, 4.38, 1.73], [5.64, 10.14, 7.12], [7.91, 3.69, 5.45], [3.17, 8.92, 6.13], [9.02, 6.65, 8.64], [5.86, 2.7, 3.72], [8.4, 6.32, 4.85], [8.95, 1.16, 6.5], [5.7, 0.16, 9.93], [2.11, 3.79, 0.89], [8.25, 9.05, 5.5], [6.68, 0.79, 4.98], [0.97, 2.57, 5.03], [9.04, 0.86, 1.08], [5.27, 3.66, 9.4], [9.65, 3.34, 0.81], [10.02, 0.99, 8.92], [5.4, 9.02, 4.33], [0.66, 7.85, 9.67], [3.99, 1.29, 8.21], [3.9, 8.69, 8.82], [6.41, 7.68, 8.92], [5.99, 2.67, 6.88], [1.83, 10.24, 7.71], [3.54, 9.54, 1.88], [1.58, 2.48, 7.98], [5.72, 7.7, 6.31], [4.36, 6.04, 8.11], [8.76, 1.72, 3.79]], "Si": [[3.93, 5.69, 4.11], [2.88, 0.72, 1.44], [0.41, 6.96, 8.38], [8.74, 0.55, 8.03], [8.69, 4.74, 1.32], [6.19, 4.23, 3.12], [8.28, 9.83, 1.64], [9.58, 6.05, 3.5], [6.18, 3.87, 0.4], [5.71, 6.83, 7.69], [0.34, 8.98, 3.42], [1.46, 4.09, 4.64], [5.76, 1.09, 1.02], [1.35, 1.03, 8.84]]}}, "density": {"method": "The volume that VASP's r²SCAN+rVV10 gave after the learned potential's quench.", "known_error": "It was 4% from the measured density (root mean square) in 45 oxide glasses and dense films.", "g_per_cm3": 3.06}, "thermal_conductivity": {"method": "Calculated by the harmonic theory of Allen and Feldman, in r²SCAN+rVV10 without spin, by our plane-wave PAW DFT code. That relaxed the cell's atoms again at its volume, to 0.003 eV/Å, and found its force constants by perturbation theory, at 500 eV and Γ. They were interpolated to 4×4×4 wavevectors, with the long-ranged forces of the Born charges. A mode's diffusivity sums its couplings to the others by the heat flux, and we gave that sum's delta function a Gaussian's standard deviation of 1.6 meV, which is four spacings of the lower half of the modes. The modes have Bose–Einstein statistics, and the structure is frozen at every temperature. Anharmonicity, the long free paths of sound waves, any electrons' heat and a film's interfaces are left out.", "known_error": "It usually reads low, and it failed its check on films. For about 55 bulk oxide glasses at room temperature, it gave a median 0.8 of the measured value, and 0.65 to 1.1 for eight in ten. About a quarter of those were measured as diffusivities, which we multiplied by our own heat capacities. For 19 oxide and nitride films the median was 0.8 too, but that range was 0.5 to 1.6, and it predicted the changes between one laboratory's films no better than assuming none. In–Zn and In–Ga–Zn oxides read 0.45 to 0.75, and no oxide of Hf or Zr could be checked. Other temperatures are nearly unchecked, and the cold values can be much lower still, as Si₃N₄'s was at 100 K.", "at_300_k_w_per_m_k": 1.39, "along_x_y_and_z_at_300_k_w_per_m_k": [1.34, 1.39, 1.45], "by_temperature_w_per_m_k": {"100 K": 0.532, "150 K": 0.845, "200 K": 1.08, "250 K": 1.26, "300 K": 1.39, "400 K": 1.57, "500 K": 1.67, "600 K": 1.73}}, "dielectric_response": {"method": "Perturbation theory in r²SCAN+rVV10 by our DFT code, on a shifted 2×2×2 mesh, with the ions' part from the harmonic modes at Γ. One soft mode can dominate that part in a cell.", "known_error": "These weren't themselves checked against measurements. In 356 oxide cells both constants were a median 2% above those of a method in VASP, whose static constant erred by about 25% against measured oxides. That one was 1.6 to 1.8 times too high for five of nine films with much La or Zr, and only 0.4 to 0.6 of the four highest measured constants, those of Nb₂O₅, SrTa₂O₆, LaLuO₃ and a bismuth borate.", "electronic_dielectric_constant": 3.26, "static_dielectric_constant": 9.79, "mean_born_charges_e": {"Al": 2.79, "N": -2.25, "O": -1.95, "Si": 3.17}}, "run_times": ["r²SCAN+rVV10 relaxation, perturbation theory with a field and Allen–Feldman sums in our DFT code (99 atoms): 385 s on 16 vCPUs (AMD EPYC)."]}